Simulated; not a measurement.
{"formula": "Al2Si2O7", "space_group": "C2/c", "property": "point defect", "of": {"defect": "Al on Si's site"}, "method": {"name": "DD-RSH-CAM supercell at one k-point, with the atoms held where r²SCAN left them after a search in PBEsol, and corrected for its size", "program": "VASP 6.6.1, with our DFT code for the band gap and the permittivities, and pydefect 0.10.1 for the correction", "known_error": "This sort of defect wasn't checked systematically, but donors' levels deeper than 0.1 eV were 0.4 eV from measured ones on average, and anion vacancies' 0.2 eV."}, "notes": ["Charges from +3 to −1 were calculated, in a supercell of 88 atoms whose images lie 9.5 Å apart. There, at one mean-value k-point, away from Γ, VASP relaxed 18 defect structures with PBEsol, and then, with r²SCAN, the best at each charge that the defect held. A relaxation stops, often at its first step in the second functional, once it is predicted to gain under 4 meV more in the first or 8 meV in the second, and that gain is counted. One that runs out of steps may have up to 50 meV left. The size correction (after Kumagai and Oba) uses a static permittivity of 5.7 to 7.1 by axis.", "This Al has no valence electron left to give once the defect's charge is −1, so at +1 the further holes are on the host's atoms. Only the nearest neighbours are listed, so longer bonds may be left out.", "The remaining notes are on the crystal's structure and ground state.", "The gap in r²SCAN is typically 20 to 30% too narrow, by our tests."], "caution": "Some of these results are doubtful; see the notes after them.", "structure": {"cell": {"a": 6.91, "b": 7.656, "c": 9.4, "beta": 111.5}, "sites": [["Al", "8f", 0.1753, 0.0743, 0.4782], ["Si", "8f", 0.2386, 0.2533, 0.7953], ["O", "4e", 0, 0.6817, 0.25], ["O", "8f", 0.1078, 0.0901, 0.1055], ["O", "8f", 0.2144, 0.4209, 0.106], ["O", "8f", 0.2192, 0.2685, 0.366]], "relaxed_in": "r²SCAN", "starting_structure": "a calculated one from the Materials Project"}, "values": {"host_band_gap_eV": 9.69, "stable_charges": [1, 0, -1], "transition_levels": [{"charges": "+1/0", "above_valence_band_eV": 1.32, "below_conduction_band_eV": 8.37}, {"charges": "0/-1", "above_valence_band_eV": 3.56, "below_conduction_band_eV": 6.13}]}, "ground_state": {"method": "r²SCAN", "program": "our DFT code", "energy_above_hull_meV_per_atom": 8, "magnetic_order": "none"}, "notes_on_the_results": {"notes": ["VASP then ran DD-RSH-CAM on three of the defect's structures and on the perfect cell, with the atoms held. Those are the states that were stable in r²SCAN or might become so, and the hybrid hasn't tested any other charge. The valence-band top is the perfect cell's highest level, moved by r²SCAN's step from its k-point to the true top, and the gap of 9.7 eV is DD-RSH-CAM's by our DFT code. DD-RSH-CAM's share of exact exchange falls from 100% at short range to 37% at long range, which is the inverse of the crystal's electronic permittivity, and is half way between at 0.3 Å.", "As the Fermi level rises through the gap, the defect's charge goes from +1 to 0, then −1. (+1/0) lies 1.32 eV above the valence-band top and 8.37 eV below the conduction-band bottom. (0/−1) lies 3.56 eV above the valence-band top and 6.13 eV below the conduction-band bottom.", "Counting from the valence-band top, the study from r²SCAN's energies, in HSE06's gap of 7.2 eV, has (0/−1) at 1.66 eV. That puts (0/−1) 5.53 eV below HSE06's conduction-band bottom.", "At a charge of −1, it has 4 O at 1.70 to 1.75 Å, where Si had 4 O at 1.59 to 1.65 Å. At a charge of 0, with one unpaired electron and 88% of the atoms' spin on one O, it has 4 O at 1.69 to 1.81 Å, where Si had 4 O at 1.59 to 1.65 Å. At a charge of +1, it has 5 O at 1.69 to 1.96 Å, where Si had 4 O at 1.59 to 1.65 Å, and lies 0.7 Å off the site, and one O atom has moved 1.0 Å off its site, and two O have formed a bond of 1.54 Å.", "At a charge of 0, DD-RSH-CAM leaves a force of 1.2 eV/Å, net of any in the perfect cell, on an atom, so that state might gain up to some tenths of an eV by relaxing.", "In the study in r²SCAN, the last hole at a charge of +1 is bound hardly more deeply, if at all, than one that traps itself in the perfect crystal, which gains 0.95 eV with its self-interaction avoided. So it may belong or pass to the host, and that charge may not be stable. In our tests on nine oxides of Zn, Cd or main-group metals, DD-RSH-CAM's gap was always wider than the measured one, by 0.7 eV on average. So this gap may be too wide, and levels may lie nearer one edge or both than is given."]}, "run_times": {"this_property": ["Our DFT code, r²SCAN DFPT permittivity and Born charges with their ground state (22 atoms, 45 k-points, further k-points of its own for the field's response): 3 s on one H100 GPU.", "Our DFT code, RPA@r²SCAN dielectric matrix at one q-point with its ground state (22 atoms, 3 k-points, 965 empty bands, 150 eV screening cutoff): 20 s on 16 vCPUs (AMD EPYC).", "Our DFT code, DD-RSH-CAM single point (22 atoms, 30 k-points): 30 s on 16 vCPUs (AMD EPYC).", "Our DFT code, r²SCAN single point (22 atoms, 45 k-points): 8 s on 4 vCPUs (AMD EPYC).", "Our DFT code, HSE06 single point (22 atoms, 30 k-points): 32 s on 16 vCPUs (AMD EPYC).", "Our DFT code, r²SCAN single point with band energies (22 atoms, 108 k-points, bands at 4 k-points): 6 s on 16 vCPUs (AMD EPYC).", "Our DFT code, r²SCAN DFPT Γ-point phonons, permittivity and Born charges with their ground state (22 atoms, 45 k-points, further k-points of its own for the field's response): 4 s on one H100 GPU.", "pydefect, finite-size charge corrections, 20 runs: 2 to 3 s each on 4 vCPUs, summing to 43 s.", "Its runs, timed or not, include those on the perfect crystal, and the semilocal search for the defect's structures."]}}